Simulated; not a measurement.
{"formula": "Fe3O2F4", "space_group": "Pm", "property": "relaxed structure and formation energy", "method": {"name": "r²SCAN+U (U = 2.5 eV on Fe)", "program": "dft", "known_error": "On oxides and halides with a U in our tests, it missed measured formation enthalpies by 0.03 eV per atom and volumes by 1% on average. Its competing phases and elements may have used any of our builds. Put on one zero, their energies agreed within 0.13 meV per atom in nine of ten, but about one magnetic run in fifty ended in another state."}, "notes": ["A learned potential took the relaxation's first steps, and DFT finished it. No distortion of lower symmetry was looked for, except any that an order of spins or orbitals brings, so the crystal may be unstable against one.", "The hull is built from a list of measured and predicted phases of these elements, in the same method. Most of those were relaxed by a learned potential and then loosely by DFT, which in a few left the potential's cell as it was.", "The energies of the metals with a U, and of O₂, F₂ and Cl₂, each have a shift that is fitted to measured formation enthalpies.", "In our tests on fluorides of Cr and Co, the method favoured the metal's higher valence by about 0.2 eV per metal atom, which bears on the energy above the hull.", "A label such as Fe1 counts that element's sites, in the structure's order.", "The formation energy is relative to Fe's fitted energy, O₂'s fitted energy and F₂'s fitted energy.", "In our tests on five chlorides and bromides, the gap in r²SCAN with a U was up to 1.5 eV too narrow. We have tested no fluoride, whose gap may be several eV too narrow.", "r²SCAN+U can choose the wrong magnetic order, or give one to a crystal that really has none."], "caution": "Some of these results are doubtful; see the notes after them.", "structure": {"cell": {"a": 4.668, "b": 9.373, "c": 4.689, "beta": 90.69}, "sites": [["Fe", "1a", 0, 0, 0], ["Fe", "1b", 0.4565, 0.5, 0.5021], ["Fe", "2c", 0.0063, 0.3244, 0.9533], ["Fe", "2c", 0.4479, 0.1772, 0.456], ["O", "2c", 0.1779, 0.1562, 0.1704], ["O", "2c", 0.2944, 0.3332, 0.6604], ["F", "1a", 0.2802, 0, 0.6658], ["F", "1a", 0.6695, 0, 0.2729], ["F", "1b", 0.1968, 0.5, 0.1698], ["F", "1b", 0.7897, 0.5, 0.762], ["F", "2c", 0.6832, 0.3344, 0.2668], ["F", "2c", 0.7708, 0.1493, 0.7549]], "relaxed_in": "r²SCAN+U (U = 2.5 eV on Fe)", "before_relaxation": {"source": "a calculated one from the Materials Project", "space_group": "Pm", "cell": {"a": 4.758, "b": 9.478, "c": 4.789, "beta": 91.18}, "sites": [["Fe", "1a", 0, 0, 0], ["Fe", "1b", 0.4618, 0.5, 0.4974], ["Fe", "2c", 0.0071, 0.3255, 0.9568], ["Fe", "2c", 0.4509, 0.1768, 0.4594], ["O", "2c", 0.1785, 0.1565, 0.1693], ["O", "2c", 0.3004, 0.3335, 0.6544], ["F", "1a", 0.285, 0, 0.6647], ["F", "1a", 0.6716, 0, 0.279], ["F", "1b", 0.1958, 0.5, 0.1708], ["F", "1b", 0.7875, 0.5, 0.7657], ["F", "2c", 0.6801, 0.335, 0.2711], ["F", "2c", 0.7723, 0.1497, 0.7588]]}}, "values": {"formation_energy_eV_per_atom": -2.218, "energy_above_hull_meV_per_atom": 40, "band_gap_eV": 0.98, "gap_is_direct": false, "least_direct_gap_eV": 1.29, "density_g_per_cm3": 4.46, "volume_Å3_per_atom": 11.4, "magnetic_order": "ferrimagnetic", "kind_of_order_is_decided_in_this_method": true, "net_moment_μB_per_formula_unit": 1.0, "dimensions_of_bonding": 3, "is_polar": true, "nearest_neighbours_Å": {"Fe–O": 1.84, "Fe–F": 1.96}, "neighbours": {"Fe1, Fe2, Fe3 and Fe4": "2 O at 1.84 to 2.04 Å and 4 F at 1.96 to 2.19 Å [FeO₂F₄ octahedron, uneven bonds, angles 76 to 111°]", "O1 and O2": "3 Fe at 1.84 to 2.04 Å", "F1 and F2": "3 Fe at 2.02 to 2.14 Å", "F3 and F4": "3 Fe at 1.96 to 2.13 Å", "F5 and F6": "3 Fe at 2.05 to 2.19 Å"}, "shortest_distances_of_other_pairs_Å": {"Fe–Fe": 3.03}, "lowest_mixture_of_other_formulas": [{"formula": "Fe2O3", "space_group": "R-3c", "share_of_atoms": 0.37, "formation_energy_eV_per_atom": -1.703, "structure_is_from": "the Materials Project"}, {"formula": "FeF2", "space_group": "P4_2/mnm", "share_of_atoms": 0.333, "formation_energy_eV_per_atom": -2.537, "structure_is_from": "the Materials Project"}, {"formula": "FeF3", "space_group": "R-3c", "share_of_atoms": 0.296, "formation_energy_eV_per_atom": -2.638, "structure_is_from": "the Materials Project"}], "energy_above_that_mixture_meV_per_atom": 40}, "notes_on_the_results": {"notes": ["Through its 2 O and 4 F, each Fe shares edges with 2 Fe, and corners with 8 Fe (Fe–O/F–Fe 123 to 145°).", "Another structure of this formula, one from the Materials Project in space group C2, lies 4 meV per atom below the crystal, which counts as a tie, and has nearly the same volume.", "Occupations of the d shells' natural orbitals, out of 1 for each spin, with U = 2.5 eV on Fe: Fe1, majority 0.99 × 4, 0.98 and minority 0.28, 0.19, 0.13, 0.11, 0.09; Fe2, majority 1.00 × 2, 0.99 × 3 and minority 0.23, 0.21, 0.13, 0.10, 0.09; Fe3, majority 1.00 × 2, 0.99 × 2, 0.97 and minority 0.98, 0.13, 0.07, 0.05, 0.04; Fe4, majority 1.00, 0.99 × 4 and minority 0.26, 0.19, 0.15, 0.13, 0.07.", "The electrons with a U may settle in several states, and this is the lowest that a search found in this cell.", "The band gap runs from the top of the valence bands at the zone-boundary point k = (0.5, 0, −0.5) in the majority spin to the bottom of the conduction bands at Γ in the other. The least direct gap within one spin lies at the zone-boundary point k = (0.5, 0, −0.5). Here k is in the reciprocal axes of the conventional cell."]}, "run_times": {"relaxation_and_ground_state": ["The learned potential PET-OMat, first guess at the structure, which DFT may not use (18 atoms): 11 s on 4 vCPUs (Intel Xeon).", "r²SCAN+U single point, 15 runs (18 atoms): from 22 s (72 k-points, light settings) to 84 s (72 k-points, spin-polarised, light settings) on 4 vCPUs (Intel Xeon), summing to 15 min.", "r²SCAN+U single point, 40 runs (spin-polarised): from 24 s (18 atoms, 72 k-points, light settings) to 2.0 min (36 atoms, 112 k-points) on 16 vCPUs, summing to 33 min.", "r²SCAN+U search for the lowest filling of the orbitals, 2 runs (18 atoms, 12 k-points, spin-polarised, light settings): 48 s to 4.4 min each on 4 vCPUs (Intel Xeon).", "r²SCAN+U relaxation, 6 runs (spin-polarised): from 33 s (18 atoms, 108 k-points, 2 steps) to 2.3 min (36 atoms, 24 k-points, 8 steps) on 16 vCPUs (Intel Xeon), summing to 7.7 min.", "r²SCAN+U single point with band energies, 2 runs (18 atoms, 224 k-points, spin-polarised): 48 s (bands at 10 k-points) and 1.7 min (bands at 169 k-points) on 16 vCPUs (Intel Xeon).", "Together these used 13 vCPU-hours."]}}